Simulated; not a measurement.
{"formula": "CaGa2As2", "space_group": "P6_3/mmc", "property": "self-trapping of a carrier as a small polaron", "of": {"carrier": "hole"}, "method": {"name": "r²SCAN supercell at one k-point, searched from several distortions in PBEsol, with the carrier's self-interaction avoided by taking its energy from an orbital of the distorted, neutral cell and its forces from a run with a twentieth of it", "program": "VASP 6.6.1, with our DFT code for the permittivities", "known_error": "In 34 cases in oxides and halides, of which only three were free holes, it agreed with measurement on whether a carrier traps itself."}, "notes": ["A starting distortion around a single atom was calculated for As, Ga and Ca."], "caution": "The crystal's structure or ground state is in some doubt; see the notes after the results.", "values": {"trapping_energy_eV": 0.0}, "structure": {"cell": {"a": 3.975, "c": 16.729}, "sites": [["Ca", "2a", 0, 0, 0], ["Ga", "4f", "1/3", "2/3", 0.1769], ["As", "4f", "1/3", "2/3", 0.6153]], "relaxed_in": "r²SCAN", "starting_structure": "a guess, made by putting other elements into another crystal's structure, and relaxing or resizing it with learned potentials"}, "ground_state": {"method": "r²SCAN", "program": "our DFT code", "energy_above_hull_meV_per_atom": 0, "magnetic_order": "none"}, "notes_on_the_results": {"notes": ["The supercell has 70 atoms, and its images lie 10.5 Å apart. In that cell, at one mean-value k-point, away from Γ, VASP relaxed five starting distortions with PBEsol, in which none bound the hole, and then the likeliest of them with r²SCAN. In r²SCAN, at that k-point, the undistorted cell's highest filled orbital is 55% on As, 36% on Ga and 9% on Ca, counting only what lies within spheres about the atoms.", "No self-trapped hole was found. From the likeliest starting structure it spread too far to count as localised in both functionals, even when the forces that it exerts on the atoms were artificially increased. So the trapping energy is given as 0. A large polaron, wider than the cell, isn't ruled out.", "The remaining notes are on the crystal's structure and ground state.", "In r²SCAN, a gap as narrow as this crystal's is often half the real one, or less."]}, "run_times": {"this_property": ["Our DFT code, r²SCAN single point (10 atoms, 72 k-points): 11 s on 4 vCPUs (Intel Xeon).", "Our DFT code, r²SCAN DFPT permittivity and Born charges with their ground state (10 atoms, 72 k-points): 87 s on 16 vCPUs (AMD EPYC).", "Our DFT code, r²SCAN DFPT Γ-point phonons with their ground state (10 atoms, 72 k-points): 12 min on 16 vCPUs (Intel Xeon)."]}}